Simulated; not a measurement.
{"formula": "K2HAsO4·6H2O", "space_group": "Cc", "property": "band gap", "method": {"name": "HSE06, without phonons or spin–orbit coupling, but for the values that name the coupling", "program": "dft"}, "notes": ["Coordinates of k are in the reciprocal axes of the conventional cell."], "values": {"band_gap_eV": 6.29, "gap_type": "indirect", "valence_top_at": "zone-boundary point k = (0, 1, 0)", "conduction_bottom_at": "Γ", "least_direct_gap_eV": 6.35, "least_direct_gap_at": "Γ", "band_gap_with_spin_orbit_eV": 6.29}, "structure": {"cell": {"a": 9.191, "b": 9.359, "c": 12.602, "beta": 94.16}, "sites": [["K", "4a", 0, 0.1312, 0], ["K", "4a", 0.1235, 0.2521, 0.7133], ["H", "4a", 0.0234, 0.0426, 0.2749], ["H", "4a", 0.0865, 0.2119, 0.4627], ["H", "4a", 0.158, 0.4565, 0.4626], ["H", "4a", 0.2085, 0.4835, 0.0776], ["H", "4a", 0.2255, 0.1249, 0.4848], ["H", "4a", 0.2642, 0.3293, 0.9481], ["H", "4a", 0.2855, 0.1393, 0.1616], ["H", "4a", 0.3038, 0.1367, 0.3339], ["H", "4a", 0.3362, 0.143, 0.0469], ["H", "4a", 0.3594, 0.2079, 0.8979], ["H", "4a", 0.3678, 0.4692, 0.2637], ["H", "4a", 0.3983, 0.0633, 0.64], ["H", "4a", 0.4267, 0.0346, 0.3831], ["As", "4a", 0.0802, 0.339, 0.2497], ["O", "4a", 0.026, 0.3651, 0.3735], ["O", "4a", 0.1303, 0.141, 0.5121], ["O", "4a", 0.1486, 0.1741, 0.237], ["O", "4a", 0.1866, 0.4701, 0.2107], ["O", "4a", 0.2373, 0.4944, 0.004], ["O", "4a", 0.2632, 0.2288, 0.9241], ["O", "4a", 0.3665, 0.1093, 0.1187], ["O", "4a", 0.3804, 0.1277, 0.3917], ["O", "4a", 0.4214, 0.1637, 0.6629], ["O", "4a", 0.4681, 0.4586, 0.295]], "relaxed_in": "r²SCAN", "starting_structure": "a calculated one from the Materials Project"}, "ground_state": {"method": "r²SCAN", "program": "dft", "energy_above_hull_meV_per_atom": 0, "band_gap_eV": 5.06, "magnetic_order": "none"}, "notes_on_the_results": {"notes": ["Spin–orbit coupling doesn't change the gap in r²SCAN on this structure, and so is taken not to change HSE06's."], "on_the_method": {"known_error": "In our tests on 19 crystals other than halides to which it gave over 6 eV, HSE06 missed the measured gap, mostly an edge of absorption, by 0.65 eV on average, and was usually too narrow."}}, "run_times": {"this_property": ["HSE06 single point with band energies (52 atoms, 12 k-points, bands at 3 k-points): 50 s on 16 vCPUs (AMD EPYC).", "r²SCAN+SOC single point with band energies (52 atoms, 18 k-points, with a search for the band edges over many further k-points): 1.9 min on 16 vCPUs (AMD EPYC).", "Together these used 43 vCPU-minutes.", "Of these, the runs added for a study of the band edges with spin–orbit coupling (methods run: r²SCAN+SOC) used 30 vCPU-minutes.", "A calculation may also rest on runs that weren't added for it."]}}